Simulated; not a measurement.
{"formula": "Sc4CO", "space_group": "Imma", "property": "orbital make-up of the electronic states", "method": {"name": "r²SCAN, with Löwdin's projections of the states", "program": "our DFT code", "known_error": "In our tests on 61 crystals, our DFT code and VASP agreed within 0.05 eV on a centre and 1 point on a share nine times in ten, but another choice of orbitals often changes a share by 10 to 60% of itself, and typically moves a centre by 0.1 eV, or by 0.3 for an early metal's d and 0.7 for a metal's p."}, "notes": ["Our DFT code projects the states on free atoms' orbitals, made orthogonal by Löwdin's method, and our own script averages over energy, so counts and shares are approximate.", "A shell's centre is the mean energy of the middle 80% of its filled states, over all its element's atoms, and its marks are the means around their 10% and 90% points. Its count includes its share of the bonds, so a formally empty shell has one too.", "What a shell has below the lowest energy that is counted, as in the 2s bands of N, O and F, is left out, so its count can be short.", "Energies are from the Fermi level, and states are counted down to −12 eV. A shell may have gaps between its marks, so its centre is a mean and needn't be a level. Weight in a distant band can pull a mark far out, and the centre too.", "Densities of states are of both spins, and are converged to about 5%, except beside narrow peaks and in dips. Those at the Fermi level are averaged over about 0.1 eV, so beside a steep edge they take in its tail.", "The rest of the states lies in shells that aren't named, such as most elements' outer s, or in no orbital, as between the atoms. Most metals' empty p shells aren't projected on, so their neighbours' counts and shares take in part of that weight.", "The d shell of Sc is wide enough to take in part of the neighbours' states, so its weight in the filled states and at the Fermi level can be too high."], "values": {"filled_shells": {"Sc 3d": {"electrons_per_atom": 1.7, "centre_eV": -1.89, "lower_mark_eV": -6.7, "upper_mark_eV": -0.2}, "C 2p": {"electrons_per_atom": 3.5, "centre_eV": -2.79, "lower_mark_eV": -3.6, "upper_mark_eV": -1.6}, "O 2p": {"electrons_per_atom": 5.0, "centre_eV": -6.42, "lower_mark_eV": -6.8, "upper_mark_eV": -5.7}}, "states_at_the_fermi_level_per_eV_per_atom": 0.68, "mean_states_per_eV_per_atom_in_ranges_from_the_fermi_level": {"−1.5 to 0 eV": 0.57, "−0.3 to 0 eV": 0.68, "0 to 0.3 eV": 0.64, "0 to 1.5 eV": 0.77}, "shares_at_the_fermi_level_percent": {"Sc 3d": 91, "C 2p": 1, "O 2p": 1, "the rest": 7}, "states_at_the_fermi_level_per_eV_per_atom_of_its_element": {"Sc 3d": 0.94, "C 2p": 0.059, "O 2p": 0.025}}, "structure": {"cell": {"a": 6.513, "b": 6.589, "c": 9.14}, "sites": [["Sc", "8h", 0, 0.0117, 0.2447], ["Sc", "8i", 0.2376, 0.25, 0.0038], ["C", "4a", 0, 0, 0], ["O", "4c", 0.25, 0.25, 0.25]], "relaxed_in": "r²SCAN", "starting_structure": "a calculated one from the Alexandria database"}, "ground_state": {"method": "r²SCAN", "program": "our DFT code", "energy_above_hull_meV_per_atom": 48, "magnetic_order": "none"}, "notes_on_the_results": {"notes": ["Within 1.5 eV of the Fermi level the density of states, per eV and atom and averaged over about 0.1 eV, is highest (1.19) at +1.35 eV. Within 1.5 eV of the Fermi level it is lowest (0.22) at −1.05 eV."]}, "run_times": {"this_property": ["Our DFT code, r²SCAN single point with density of states (12 atoms, 8×8×8 k-mesh, 14×14×14 k-mesh for the density of states): 35 s on 16 vCPUs (AMD EPYC)."]}}